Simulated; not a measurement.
{"formula": "Y3SnN", "space_group": "Cmcm", "property": "plasma frequency and Fermi velocity", "method": {"name": "r²SCAN", "program": "The DFT code and BoltzTraP2 26.3.1", "known_error": "In our tests on 28 metals, its plasma frequencies missed the measured ones by 13% in the median and were mostly too high, most of all in the magnets Fe and FeSn, at 1.7 and 2.6 times the measured."}, "notes": ["BoltzTraP2 interpolated the bands from 572 irreducible k-points. The sums over the Fermi surface are at 300 K, without spin–orbit coupling. The plasma frequency is Drude's, unscreened. All electrons are taken to have one mean free path λ, which isn't calculated. Correlations that make electrons heavier are left out.", "These are the figures of the magnetic order that is given, and can change much with that order."], "caution": "The crystal's structure or ground state is in some doubt; see the notes after the results.", "values": {"plasma_frequency_eV": 3.1, "rms_fermi_velocity_1e5_m_per_s": 3.91, "resistivity_times_mean_free_path_1e-16_ohm_m2": 22.9, "lowest_plasma_frequency_eV": 1.52, "highest_plasma_frequency_eV": 4.79, "resistivity_times_mean_free_path_along_best_axis_1e-16_ohm_m2": 10.7, "resistivity_times_mean_free_path_along_worst_axis_1e-16_ohm_m2": 67.3}, "structure": {"cell": {"a": 3.666, "b": 12.78, "c": 9.675}, "sites": [["Y", "4c", 0, 0.042, 0.25], ["Y", "8f", 0, 0.3785, 0.0419], ["Sn", "4c", 0, 0.7465, 0.25], ["N", "4a", 0, 0, 0]], "relaxed_in": "r²SCAN", "starting_structure": "a calculated one from the Alexandria database"}, "ground_state": {"method": "r²SCAN", "program": "dft", "energy_above_hull_meV_per_atom": 77, "magnetic_order": "antiferromagnetic"}, "notes_on_the_results": {"notes": ["The plasma frequency is 4.79 eV along a, 1.90 along c and 1.52 along b, with a root mean square of 3.10. On their own k-mesh, these sums have 0.55 states per eV and atom at the Fermi level.", "The resistivity times λ is 10.7 × 10⁻¹⁶ Ω m² along a, 43.0 along c and 67.3 along b, with a harmonic mean of 22.9.", "The remaining notes are on the crystal's structure and ground state.", "Another structure of this formula, one built by analogy with a form of Sm₃SnN, in space group Pm-3m, lies 33 meV per atom below the crystal.", "DFT often gives a metal weak moments that the real one lacks, so this one's may not be real."]}, "run_times": {"this_property": ["r²SCAN single point with band energies, 8 runs (20 atoms, 216 k-points, spin-polarised): from 48 s (bands at 286 k-points) to 3.2 min (bands at 320 k-points) on 16 vCPUs, summing to 16 min.", "BoltzTraP2, band interpolation and Boltzmann transport, 4 runs (20 atoms, 24 bands): from 5 s (224 irreducible k-points) to 9 s (99 irreducible k-points) on 4 vCPUs, summing to 30 s.", "Together these used 4.3 vCPU-hours."]}}